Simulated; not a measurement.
{"property": "formation energy and charge levels of a defect in a 2D semiconductor or insulator", "host": "monolayer MoSSe (Janus 2H)", "formula": "MoSSe", "defect": "an adatom of Cu on the S face", "symbol": "Cu_ad", "series": ["Adatoms on the S face, in monolayer MoSSe, with what is put in changing", "Monolayers with Cu as an adatom, with the host changing"], "method": "Plane-wave PAW DFT in our DFT code, on a free-standing monolayer that repeats only in its plane, with no symmetry and no vibrations. r²SCAN+rVV10 made 75 rough relaxations in a cell of 48 sites at one k-point, from different sites, remade bonds, random moves and net spins, and from the lowest neutral shapes among 120 relaxations in a learned potential. The search had no starts from the learned potential PET-MAD. In 3,051 other cases its starts gave a neutral form over 0.1 eV (4% of a typical gap) below the other first starts' in 1.0%, and such a form of another defect in 2.4%. That test covered only neutral states. r²SCAN+rVV10 relaxed the lowest few at each charge in the main cell of 108 sites at Γ, and HSE06, which has no dispersion here, relaxed the lowest few of those, and each charge's shape at the next. r²SCAN+rVV10 also tried HSE06's lowest. rev-vdW-DF2 relaxed only r²SCAN+rVV10's lowest, or failing that HSE06's. Each of these three functionals has its own lattice, which is held. Forces were brought under 0.025 eV/Å. The charges from −2 to +2 were tried. The screened hybrid is a single point on HSE06's structure. It is r²SCAN with a share of exact exchange that follows the sheet's calculated screening, from 6% at short range to 100% at long range. Spin–orbit coupling is only in the values that name it, which are single points with any moment along the normal. Each listed charge's lowest state in the main cell was tested by our DFT code's search for lower electronic states. A charged cell is corrected to a lone defect by our own form of the dielectric-slab correction (after Komsa and others, Phys. Rev. X 4, 031044), with r²SCAN+rVV10's static polarisabilities and the far atoms' potentials.", "lab_check_and_known_error": "This kind missed its lab check for levels, sites and ionisation energies, and passed it for the type of doping. The levels were measured by tunnelling in Mo and W dichalcogenides on substrates, while these sheets are free, and are themselves uncertain by 0.1 to 0.35 eV. With spin–orbit shifts added, HSE06's one-electron levels missed 21 measured depths by 0.30 eV on average (14% of the gap, against a mark of 10%), mostly by being shallower, and ordered 87% of clearly different pairs rightly. Its charge transition levels missed 12 by 0.29 eV (15%), the screened hybrid's by 0.27 (14%), and both ordered only 55% rightly. HSE06 had the measured type of doping in 24 of 26 cases, and the site, shape or spin in 10 of 14, some of them measured on thicker crystals, and two hosts' ionisation energies missed by 3% on average. Before doubtful measurements were set aside those were 25 of 29, 10 of 15 and, for three hosts, 6%. No formation energy was checked against a measurement. In r²SCAN+rVV10, and mostly in Mo and W dichalcogenides, a cell about twice as large moved formation energies and levels by 0.02 eV on average (under 1% of the mean energy or gap), though a shallow carrier's can move by 0.2. In that functional VASP repeated 49 formation energies to 0.02 eV on average (0.7% of their mean size), and 99 levels to under 0.01 eV (0.3% of the gap). In 59 cases from across this kind, a search with three times the starts found an HSE06 state that was over 0.1 eV lower (4% of a typical gap) at 10 of 195 charges, by up to 0.85 eV, though at none in a Mo or W dichalcogenide.", "definitions": "A defect counts as named while its guests stay near their sites and no other atom leaves its own by most of a bond. Other defects of the same atoms, such as swaps, weren't searched in full. Charge transition levels are thermodynamic, between the lowest shapes and spins found at each charge, and include the weakly screened energy of charging a sheet in vacuum. Of the band gaps, only the screened hybrid's and G₀W₀'s have that energy too, so a level just beyond another method's edge (a negative depth) can be inside a free sheet's gap. The screened hybrid's depths can be a few tenths of an eV too large, as its gap is mostly wider than G₀W₀'s and lacks spin–orbit coupling. A substrate or a dielectric would narrow the gap, and make donors and acceptors shallower. A carrier spreads over the cell if its mean weight on the outer half of the atoms is over 60% of that on all. A charge that is only such a carrier isn't counted, and a method that doesn't hold a charge has no value for its levels. A defect that is positive at mid-gap acts as a donor, and one that is negative as an acceptor, while a neutral one may still be a deep trap. There two charges are given where a level lies within 0.1 eV, and a neutral defect's spread carrier counts as given up. The screening length is 2π times the in-plane polarisability. One-electron levels are Kohn–Sham eigenvalues above that method's valence band, aligned by the far atoms with no charge correction. They're among the ten bands on either side of the last filled one, less those that spread over the cell. Without spin or spin–orbit coupling each holds two electrons. HSE06's solid reservoirs have r²SCAN+rVV10's cells, which are scaled to its own minimum unless they hold layers, chains or molecules. In a limit that is rich in one of the host's elements, the monolayer sets the other's, and no further compound is considered. A method in which the monolayer is unstable against its elements has no such limits. Heights count from the bent sheet, and nearest atoms are in Å from the defect's middle, with z along the normal. Moments are Hirshfeld's. A small v is a vacancy.", "notes": ["At the charge +2, r²SCAN+rVV10 didn't hold a further hole at the defect.", "In HSE06 the level to the charge -1 lies well inside the conduction band, and isn't listed.", "At the charge -2, r²SCAN+rVV10 didn't hold a further electron at the defect."], "host_values": {"vacuum": "Energies count from the mean of the two faces' vacuum levels. In HSE06 that of the S face, at positive z, lies 0.78 eV above the Se face's.", "lattice_constants_Å": {"HSE06": [3.215], "r²SCAN+rVV10": [3.237], "rev-vdW-DF2": [3.236]}, "bonds_in_HSE06_Å": {"Mo–S": [2.4], "Mo–Se": [2.5]}, "band_gap_eV": {"HSE06": 2.1, "screened hybrid": 2.59, "r²SCAN+rVV10": 1.67, "rev-vdW-DF2": 1.61, "r²SCAN+rVV10 with spin–orbit coupling": 1.6, "G₀W₀ from r²SCAN, on HSE06's structure": 2.33}, "valence_band_from_the_vacuum_eV": {"HSE06": -6.07, "screened hybrid": -6.33, "r²SCAN+rVV10": -5.88, "rev-vdW-DF2": -5.86, "r²SCAN+rVV10 with spin–orbit coupling": -5.82}, "static_screening_length_in_r²SCAN+rVV10_Å": 46.3, "formation_energy_eV_per_formula_unit": {"HSE06": -2.58, "r²SCAN+rVV10": -2.38, "rev-vdW-DF2": -2.23}}, "formation_energy_when_neutral_eV": {"from fcc Cu": {"HSE06": 1.91, "r²SCAN+rVV10": 2.19, "rev-vdW-DF2": 2.07}}, "energy_released_as_the_free_neutral_atom_joins_the_sheet_eV": {"HSE06": 1.17, "r²SCAN+rVV10": 1.95, "rev-vdW-DF2": 1.53}, "charge_with_the_Fermi_level_at_mid_gap": {"HSE06": "+1", "screened hybrid": "+1", "r²SCAN+rVV10": "+1", "rev-vdW-DF2": "+1"}, "charges_stable_within_the_gap": {"HSE06": [1, 0], "screened hybrid": [1, 0]}, "charge_transition_levels": [{"transition": "(+1/0)", "from_the_vacuum_eV": {"HSE06": -4.54, "screened hybrid": -4.58, "r²SCAN+rVV10": -4.66, "rev-vdW-DF2": -4.77, "r²SCAN+rVV10 with spin–orbit coupling": -4.66}, "above_the_valence_band_eV": {"HSE06": 1.52, "screened hybrid": 1.75, "r²SCAN+rVV10": 1.22, "rev-vdW-DF2": 1.09, "r²SCAN+rVV10 with spin–orbit coupling": 1.16}, "below_the_conduction_band_eV": {"HSE06": 0.58, "screened hybrid": 0.84, "r²SCAN+rVV10": 0.45, "rev-vdW-DF2": 0.52, "r²SCAN+rVV10 with spin–orbit coupling": 0.44}}], "agreement_of_the_methods": "HSE06, r²SCAN+rVV10 and rev-vdW-DF2 agree on the sign of the formation energy from the elements, and span 0.28 eV, or 13% of the largest. HSE06, screened hybrid, r²SCAN+rVV10 and rev-vdW-DF2 agree on its charge at mid-gap. From the vacuum, the 4 functionals' (+1/0) levels span 0.23 eV, or 11% of HSE06's gap.", "states": [{"charge": 1, "method": "HSE06", "net_spin_μB": 0, "structure": "One Cu lies 1.24 Å beyond the sheet's outer plane of atoms, in line with a site of Mo along the normal, with 3 S at 2.28 Å and 1 Mo at 2.74 Å.", "Bader_charges_e": ["Cu +0.59"], "one_electron_levels_in_the_gap_eV": {"HSE06": ["2.03: empty, 77% on Mo, 10% on S, 10% on Se"], "r²SCAN+rVV10 with spin–orbit coupling": ["1.51 (×2): empty"]}, "charge_correction_eV": 0.83, "nearest_atoms": ["Cu 0.00 0.00 2.87", "S 0.00 1.92 1.65", "S 1.66 -0.96 1.65", "S -1.66 -0.96 1.65", "Mo 0.00 0.00 0.13"]}, {"charge": 0, "method": "HSE06", "net_spin_μB": 1, "structure": "One Cu lies 1.24 Å beyond the sheet's outer plane of atoms, in line with a site of Mo along the normal, with 3 S at 2.27 Å and 1 Mo at 2.75 Å.", "largest_moments_μB": ["Mo 0.51", "Cu 0.10"], "Bader_charges_e": ["Cu +0.52"], "one_electron_levels_in_the_gap_eV": {"HSE06": ["1.65: up, filled, 66% on Mo, 14% on Se, 12% on S, 8% on Cu"], "r²SCAN+rVV10 with spin–orbit coupling": ["1.46: filled"]}, "nearest_atoms": ["Cu 0.00 0.00 2.87", "S 0.00 1.92 1.65", "S -1.66 -0.96 1.65", "S 1.66 -0.96 1.65", "Mo 0.00 0.00 0.12"], "next_states_found": [{"higher_by_eV": {"HSE06": 0.25}, "net_spin_μB": 1, "structure": "One Cu lies 1.49 Å beyond the sheet's outer plane of atoms, in a hollow, with 3 S at 2.35 Å."}]}], "lowest_neutral_shapes_of_the_search": [{"method": "r²SCAN+rVV10, roughly, in the small cell", "above_the_lowest_eV": 0.0, "net_spin_μB": 1, "structure": "One Cu lies 1.17 Å beyond the sheet's outer plane of atoms, in line with a site of Mo along the normal, with 3 S at 2.23 Å and 1 Mo at 2.70 Å."}, {"method": "r²SCAN+rVV10, roughly, in the small cell", "above_the_lowest_eV": 0.2, "net_spin_μB": 1, "structure": "One Cu lies 1.26 Å beyond the sheet's outer plane of atoms, in a hollow, with 3 S at 2.25 Å and 3 Mo at 3.34 Å."}], "run_times": ["r²SCAN+rVV10 single point in our DFT code (48 atoms): 18 s on 4 vCPUs (AMD EPYC).", "r²SCAN+rVV10 rough relaxations of the search, up to eight in turn, in our DFT code, 15 runs (49 atoms): 131 to 5,355 s each on 4 vCPUs (AMD EPYC 9755).", "relaxations with a learned potential, and not DFT (49 atoms): 5 s on one shared H100.", "r²SCAN+rVV10 single point in our DFT code, 5 runs (108 to 109 atoms): 32 to 135 s each on 16 vCPUs (AMD EPYC, AMD EPYC 9755).", "r²SCAN+rVV10 relaxation in our DFT code, 11 runs (109 atoms): 101 to 629 s each on 16 vCPUs (AMD EPYC 9755).", "HSE06 single point in our DFT code (108 atoms): 18 s on one H200.", "HSE06 relaxation in our DFT code, 7 runs (109 atoms): 14 to 28 s each on one H100.", "HSE06 search for a lower electronic state in our DFT code, 3 runs (109 atoms): 44 to 268 s each on one H100.", "r²SCAN+rVV10 search for a lower electronic state in our DFT code, 3 runs (109 atoms): 444 to 1,693 s each on 16 vCPUs (AMD EPYC 9755).", "screened hybrid single point in our DFT code (108 atoms): 24 s on one H200.", "screened hybrid single point with a search for a lower electronic state in our DFT code, 3 runs (109 atoms): 37 to 95 s each on one H100.", "rev-vdW-DF2 single point in our DFT code (108 atoms): 30 s on 16 vCPUs (AMD EPYC).", "rev-vdW-DF2 relaxation with a search for a lower electronic state in our DFT code, 3 runs (109 atoms): 111 to 318 s each on 16 vCPUs (AMD EPYC 9755).", "r²SCAN+rVV10 spin–orbit single point in our DFT code (108 atoms): 14 s on one H200.", "r²SCAN+rVV10 spin–orbit single point with a search for a lower electronic state in our DFT code, 3 runs (109 atoms): 20 to 37 s each on one H100."]}